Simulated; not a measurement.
{"formula": "C17H18N2O", "space_group": "P2_1", "property": "orbital make-up of the electronic states", "method": {"name": "r²SCAN+rVV10, with Löwdin's projections of the states", "program": "our DFT code", "known_error": "In our tests on 61 crystals, our DFT code and VASP agreed within 0.05 eV on a centre and 1 point on a share nine times in ten, but another choice of orbitals often changes a share by 10 to 60% of itself, and typically moves a centre by 0.1 eV, or by 0.3 for an early metal's d and 0.7 for a metal's p."}, "notes": ["Our DFT code projects the states on free atoms' orbitals, made orthogonal by Löwdin's method, and our own script averages over energy, so counts and shares are approximate.", "A shell's centre is the mean energy of the middle 80% of its filled states, over all its element's atoms, and its marks are the means around their 10% and 90% points. Its count includes its share of the bonds, so a formally empty shell has one too.", "Energies are from the valence-band top, and states are counted down to −12 eV. A shell may have gaps between its marks, so its centre is a mean and needn't be a level. Weight in a distant band can pull a mark far out, and the centre too.", "The shares of the highest filled and the lowest empty state are means over any states that are degenerate with them. Those within 0.3 eV can differ, since a flatter band nearby can outweigh that state.", "The rest of the states lies in shells that aren't named, such as most elements' outer s, or in no orbital, as between the atoms.", "The remaining notes are on the crystal's structure and ground state.", "In a crystal of molecules, the gap in r²SCAN+rVV10 was typically 35 to 45% narrower than by G₀W₀ in our tests."], "caution": "Some of these results are doubtful; see the notes after them.", "structure": {"cell": {"a": 8.869, "b": 8.351, "c": 9.739, "beta": 112.91}, "sites": [["C", "2a", 0.0109, 0, 0.3199], ["C", "2a", 0.0773, 0.0845, 0.9951], ["C", "2a", 0.1107, 0.047, 0.483], ["C", "2a", 0.1488, 0.5863, 0.7537], ["C", "2a", 0.1506, 0.7509, 0.779], ["C", "2a", 0.2681, 0.6858, 0.4406], ["C", "2a", 0.2665, 0.5208, 0.4181], ["C", "2a", 0.288, 0.9719, 0.3536], ["C", "2a", 0.292, 0.0356, 0.5022], ["C", "2a", 0.2964, 0.7916, 0.342], ["C", "2a", 0.291, 0.4581, 0.2961], ["C", "2a", 0.2967, 0.5044, 0.7952], ["C", "2a", 0.2979, 0.8329, 0.8423], ["C", "2a", 0.3197, 0.5626, 0.1976], ["C", "2a", 0.3241, 0.7265, 0.2214], ["C", "2a", 0.4441, 0.5865, 0.8595], ["C", "2a", 0.4455, 0.7504, 0.8833], ["H", "2a", 0.0055, 0.8839, 0.0725], ["H", "2a", 0.014, 0.3701, 0.6874], ["H", "2a", 0.0175, 0.0284, 0.8848], ["H", "2a", 0.0345, 0.8131, 0.7486], ["H", "2a", 0.0792, 0.1689, 0.5028], ["H", "2a", 0.0821, 0.9684, 0.559], ["H", "2a", 0.2482, 0.7307, 0.5367], ["H", "2a", 0.2455, 0.4413, 0.497], ["H", "2a", 0.2845, 0.3301, 0.2756], ["H", "2a", 0.2961, 0.3757, 0.7783], ["H", "2a", 0.2981, 0.9614, 0.8593], ["H", "2a", 0.3494, 0.1535, 0.523], ["H", "2a", 0.3367, 0.5173, 0.1004], ["H", "2a", 0.3473, 0.8053, 0.1434], ["H", "2a", 0.3646, 0.9595, 0.5951], ["H", "2a", 0.3829, 0.0265, 0.3235], ["H", "2a", 0.4383, 0.3114, 0.0661], ["H", "2a", 0.4407, 0.0231, 0.1078], ["O", "2a", 0.1419, 0.2175, 0.0119], ["N", "2a", 0.0707, 0.9887, 0.1029], ["N", "2a", 0.127, 0.0393, 0.2508]], "relaxed_in": "r²SCAN+rVV10", "starting_structure": "a measured one from the Crystallography Open Database"}, "values": {"filled_shells": {"C 2p": {"electrons_per_atom": 2.8, "centre_eV": -4.58, "lower_mark_eV": -9.1, "upper_mark_eV": -1.0}, "H 1s": {"electrons_per_atom": 0.7, "centre_eV": -5.55, "lower_mark_eV": -9.8, "upper_mark_eV": -2.4}, "O 2p": {"electrons_per_atom": 4.7, "centre_eV": -3.09, "lower_mark_eV": -6.5, "upper_mark_eV": -0.7}, "N 2p": {"electrons_per_atom": 3.4, "centre_eV": -4.91, "lower_mark_eV": -10.1, "upper_mark_eV": -0.1}}, "shares_within_0.3_eV_of_the_valence_band_top_percent": {"N 2p": 57, "C 2p": 21, "H 1s": 8, "O 2p": 7, "the rest": 7}, "shares_within_0.3_eV_of_the_conduction_band_bottom_percent": {"C 2p": 88, "H 1s": 2, "N 2p": 1, "the rest": 8}, "shares_of_the_highest_filled_state_percent": {"N 2p": 59, "C 2p": 19, "O 2p": 8, "H 1s": 7, "the rest": 7}, "shares_of_the_lowest_empty_state_percent": {"C 2p": 87, "H 1s": 3, "N 2p": 1, "the rest": 9}}, "ground_state": {"method": "r²SCAN+rVV10", "program": "our DFT code", "energy_above_hull_meV_per_atom": 181, "magnetic_order": "none"}, "notes_on_the_results": {"notes": ["What a shell has below the lowest energy that is counted, as in the 2s bands of N, O and F, is left out, so its count can be short. That limit may run through a band here, so the marks and centres of N 2p may depend on it."]}, "run_times": {"this_property": ["Our DFT code, r²SCAN+rVV10 single point with density of states (76 atoms, 3×3×3 k-mesh, 7×7×7 k-mesh for the density of states): 2.7 min on 16 vCPUs (AMD EPYC)."]}}